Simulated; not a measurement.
{"formula": "AlTi4N3", "space_group": "P6_3/mmc", "property": "shifts of the vibrations at Γ with pressure", "method": {"name": "harmonic modes at Γ, from force constants by perturbation theory in r²SCAN, in cells with 2% less and more volume, with the shape and atoms relaxed", "program": "The DFT code, with our own scripts for the modes and their slopes", "known_error": "In our only test on a metal, Sb, the slope was nearly twice the measured one, while in 14 insulators without moments, half of 62 measured slopes, all under 10 cm⁻¹ per GPa, were met within 0.4."}, "notes": ["A Grüneisen parameter is −d ln ν/d ln V, and a slope is that times the frequency over the bulk modulus, both at zero pressure and 0 K.", "In our tests, two codes' Grüneisen parameters differed by up to 0.15 for lines above 170 cm⁻¹, and mostly by up to 0.4 for those from 90 to 150, and none under 90 was compared. For a line near 90 cm⁻¹ that pressure softens fast, they were −5.9 and −4.4.", "The k-points can move a metal's low modes far: in our tests a denser mesh raised one by half in one metal, and made a large imaginary one real in another."], "caution": "Some of these results are doubtful; see the notes after them.", "structure": {"cell": {"a": 2.98, "c": 23.405}, "sites": [["Al", "2c", "1/3", "2/3", 0.25], ["Ti", "4e", 0, 0, 0.1544], ["Ti", "4f", "1/3", "2/3", 0.0539], ["N", "2a", 0, 0, 0], ["N", "4f", "1/3", "2/3", 0.6052]], "relaxed_in": "r²SCAN", "starting_structure": "a measured one from the Crystallography Open Database"}, "values": {"highest_mode_slope_cm-1_per_GPa": 3.8, "highest_mode_gruneisen_parameter": 1.3, "least_gruneisen_parameter_of_modes_from_50_cm-1": 1.1, "modes": [{"frequency_cm-1": 70, "symmetry": "E2u", "allowed_in": "neither Raman nor infrared", "gruneisen_parameter": 1.7, "slope_cm-1_per_GPa": 0.6, "kinetic_energy_and_motion": "Ti 81%, N 19%"}, {"frequency_cm-1": 99, "symmetry": "E2g", "allowed_in": "Raman", "gruneisen_parameter": 1.5, "slope_cm-1_per_GPa": 0.7, "kinetic_energy_and_motion": "Ti 63%, Al 29%"}, {"frequency_cm-1": 106, "symmetry": "B2u", "allowed_in": "neither Raman nor infrared", "gruneisen_parameter": 2.0, "slope_cm-1_per_GPa": 1.0, "kinetic_energy_and_motion": "Ti 81%, N 19%"}, {"frequency_cm-1": 143, "symmetry": "E1g", "allowed_in": "Raman", "gruneisen_parameter": 1.6, "slope_cm-1_per_GPa": 1.1, "kinetic_energy_and_motion": "Ti 88%"}, {"frequency_cm-1": 158, "symmetry": "B1g", "allowed_in": "neither Raman nor infrared", "gruneisen_parameter": 1.1, "slope_cm-1_per_GPa": 0.8, "kinetic_energy_and_motion": "Ti 66%, Al 26%"}, {"frequency_cm-1": 162, "symmetry": "E1u", "allowed_in": "infrared", "gruneisen_parameter": 1.8, "slope_cm-1_per_GPa": 1.4, "kinetic_energy_and_motion": "Al 62%, Ti 34%"}, {"frequency_cm-1": 187, "symmetry": "E2g", "allowed_in": "Raman", "gruneisen_parameter": 1.92, "slope_cm-1_per_GPa": 1.7, "kinetic_energy_and_motion": "Al 61%, Ti 35%"}, {"frequency_cm-1": 211, "symmetry": "E2u", "allowed_in": "neither Raman nor infrared", "gruneisen_parameter": 1.77, "slope_cm-1_per_GPa": 1.8, "kinetic_energy_and_motion": "Ti 97%"}, {"frequency_cm-1": 218, "symmetry": "E1u", "allowed_in": "infrared", "gruneisen_parameter": 1.93, "slope_cm-1_per_GPa": 2.0, "kinetic_energy_and_motion": "Ti 70%, Al 28%"}, {"frequency_cm-1": 228, "symmetry": "A1g", "allowed_in": "Raman", "gruneisen_parameter": 1.51, "slope_cm-1_per_GPa": 1.6, "kinetic_energy_and_motion": "Ti 88%"}, {"frequency_cm-1": 233, "symmetry": "E1g", "allowed_in": "Raman", "gruneisen_parameter": 1.85, "slope_cm-1_per_GPa": 2.0, "kinetic_energy_and_motion": "Ti 100%"}, {"frequency_cm-1": 233, "symmetry": "E2g", "allowed_in": "Raman", "gruneisen_parameter": 1.9, "slope_cm-1_per_GPa": 2.1, "kinetic_energy_and_motion": "Ti 91%"}, {"frequency_cm-1": 281, "symmetry": "A2u", "allowed_in": "infrared", "gruneisen_parameter": 1.55, "slope_cm-1_per_GPa": 2.0, "kinetic_energy_and_motion": "Al 49%, Ti 45%"}, {"frequency_cm-1": 339, "symmetry": "B1g", "allowed_in": "neither Raman nor infrared", "gruneisen_parameter": 2.1, "slope_cm-1_per_GPa": 3.4, "kinetic_energy_and_motion": "Al 61%, Ti 35%"}, {"frequency_cm-1": 348, "symmetry": "B2u", "allowed_in": "neither Raman nor infrared", "gruneisen_parameter": 1.26, "slope_cm-1_per_GPa": 2.1, "kinetic_energy_and_motion": "Ti 96%"}, {"frequency_cm-1": 382, "symmetry": "A2u", "allowed_in": "infrared", "gruneisen_parameter": 2.08, "slope_cm-1_per_GPa": 3.8, "kinetic_energy_and_motion": "Ti 58%, Al 40%"}, {"frequency_cm-1": 405, "symmetry": "A1g", "allowed_in": "Raman", "gruneisen_parameter": 1.19, "slope_cm-1_per_GPa": 2.3, "kinetic_energy_and_motion": "Ti 100%"}, {"frequency_cm-1": 413, "symmetry": "B1g", "allowed_in": "neither Raman nor infrared", "gruneisen_parameter": 1.55, "slope_cm-1_per_GPa": 3.0, "kinetic_energy_and_motion": "Ti 87%"}, {"frequency_cm-1": 500, "symmetry": "E1u", "allowed_in": "infrared", "gruneisen_parameter": 1.61, "slope_cm-1_per_GPa": 3.8, "kinetic_energy_and_motion": "N 89%; stretches Ti–N"}, {"frequency_cm-1": 500, "symmetry": "E2u", "allowed_in": "neither Raman nor infrared", "gruneisen_parameter": 1.61, "slope_cm-1_per_GPa": 3.8, "kinetic_energy_and_motion": "N 89%; stretches Ti–N"}, {"frequency_cm-1": 559, "symmetry": "B2u", "allowed_in": "neither Raman nor infrared", "gruneisen_parameter": 1.55, "slope_cm-1_per_GPa": 4.1, "kinetic_energy_and_motion": "N 82%, Ti 18%; stretches Ti–N"}, {"frequency_cm-1": 560, "symmetry": "A2u", "allowed_in": "infrared", "gruneisen_parameter": 1.52, "slope_cm-1_per_GPa": 4.0, "kinetic_energy_and_motion": "N 82%, Ti 18%; stretches Ti–N"}, {"frequency_cm-1": 572, "symmetry": "A1g", "allowed_in": "Raman", "gruneisen_parameter": 1.43, "slope_cm-1_per_GPa": 3.9, "kinetic_energy_and_motion": "N 88%; stretches Ti–N"}, {"frequency_cm-1": 574, "symmetry": "B1g", "allowed_in": "neither Raman nor infrared", "gruneisen_parameter": 1.45, "slope_cm-1_per_GPa": 3.9, "kinetic_energy_and_motion": "N 88%; stretches Ti–N"}, {"frequency_cm-1": 579, "symmetry": "E2u", "allowed_in": "neither Raman nor infrared", "gruneisen_parameter": 1.42, "slope_cm-1_per_GPa": 3.9, "kinetic_energy_and_motion": "N 89%; stretches Ti–N"}, {"frequency_cm-1": 581, "symmetry": "E1u", "allowed_in": "infrared", "gruneisen_parameter": 1.42, "slope_cm-1_per_GPa": 3.9, "kinetic_energy_and_motion": "N 89%; stretches Ti–N"}, {"frequency_cm-1": 590, "symmetry": "E1g", "allowed_in": "Raman", "gruneisen_parameter": 1.4, "slope_cm-1_per_GPa": 3.9, "kinetic_energy_and_motion": "N 88%; stretches Ti–N"}, {"frequency_cm-1": 592, "symmetry": "E2g", "allowed_in": "Raman", "gruneisen_parameter": 1.39, "slope_cm-1_per_GPa": 3.9, "kinetic_energy_and_motion": "N 88%; stretches Ti–N"}, {"frequency_cm-1": 605, "symmetry": "A2u", "allowed_in": "infrared", "gruneisen_parameter": 1.29, "slope_cm-1_per_GPa": 3.7, "kinetic_energy_and_motion": "N 95%; stretches Ti–N"}, {"frequency_cm-1": 614, "symmetry": "B2u", "allowed_in": "neither Raman nor infrared", "gruneisen_parameter": 1.3, "slope_cm-1_per_GPa": 3.8, "kinetic_energy_and_motion": "N 95%; stretches Ti–N"}], "bulk_modulus_GPa": 212, "percent_change_of_axes_for_1_percent_of_volume": {"a": 0.32, "c": 0.36}}, "measured": ["Measured: bulk modulus 185 GPa (sound velocities).", "Measured: bulk modulus 216 GPa (powder, synchrotron X-ray diffraction in a diamond anvil cell to 55 GPa).", "Measured: bulk modulus 216 GPa (MAX phase)."], "ground_state": {"method": "r²SCAN", "program": "dft", "energy_above_hull_meV_per_atom": 0, "magnetic_order": "none"}, "notes_on_the_results": {"notes": ["If it's really a metal, free electrons largely hide the infrared lines.", "A separate calculation of its harmonic spectrum, by frozen waves, found no imaginary mode at its own wavevectors.", "The remaining notes are on the crystal's structure and ground state.", "The ground state's bands, in r²SCAN, touch or overlap only slightly, and that functional can close a real gap."]}, "run_times": {"this_property": ["r²SCAN relaxation in a fixed cell, 5 runs (16 atoms, 867 k-points): from 10 s (1 step) to 21 s (4 steps) on 16 vCPUs (AMD EPYC), summing to 73 s.", "r²SCAN DFPT Γ-point phonons with their ground state, 3 runs (16 atoms, 867 k-points): 13 to 16 min each on 16 vCPUs (AMD EPYC), summing to 43 min.", "Together these used 12 vCPU-hours."]}}